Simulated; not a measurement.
{"formula": "HfCo2Ga5", "space_group": "I4/mmm", "property": "magnetocrystalline anisotropy and orbital moments", "method": {"name": "r²SCAN with spin–orbit coupling, in the projected form, by second variation, summed by tetrahedra", "program": "dft", "known_error": "On 20 ferromagnetic metals in our tests, given their measured structures and orders, it had the measured easy direction for 16 and the anisotropy constant within a factor of two for 10, but another order can reverse its sign. r²SCAN has no unique form for spins that can tilt. On 60 random magnets with small cells, in the DFT code but with smearing, older PAW data and coarser k-meshes, the spin–orbit part in its multicollinear form, which we trust less, differed from the projected form's by a median of 21%, and had the other sign for 6. In the projected form, second variation came within 10% of self-consistent runs for 56 of the 58 of those that had both."}, "notes": ["With so heavy an element, second variation can be a third off a self-consistent result.", "The anisotropy is for 0 K, and includes the dipolar energy. We haven't tested the orbital moments against measurements.", "The remaining notes are on the crystal's structure and ground state.", "r²SCAN puts the magnetic metals Cr, Fe and Co too low in energy beside many of their compounds, so one that has been made can seem unstable, most of all where that element is among its competing phases."], "caution": "The crystal's structure or ground state is in some doubt; see the notes after the results.", "values": {"anisotropy_constant_MJ_per_m3": -0.18, "anisotropy_energy_meV_per_magnetic_atom": -0.064, "easy_plane_at_right_angles_to": "c", "direction_is_clear_of_the_k_point_error": true, "spin_magnetisation_T": 0.07, "orbital_moments_μB": {"spins along c": {"Co": 0.016}, "spins along a": {"Co": 0.013}}}, "structure": {"cell": {"a": 3.931, "c": 14.72}, "sites": [["Hf", "2a", 0, 0, 0], ["Co", "4e", 0, 0, 0.2378], ["Ga", "2b", 0, 0, 0.5], ["Ga", "8g", 0, 0.5, 0.1483]], "relaxed_in": "r²SCAN", "starting_structure": "a calculated one from the Alexandria database"}, "ground_state": {"method": "r²SCAN", "program": "dft", "energy_above_hull_meV_per_atom": 38, "magnetic_order": "ferromagnetic"}, "notes_on_the_results": {"notes": ["Spin–orbit coupling is added to the collinear state by second variation. In r²SCAN the spin moments within atomic spheres are Co 0.44 μB.", "The spins lie in the plane at right angles to c. Along c they cost 0.064 meV per magnetic atom more, so K = −0.181 MJ/m³, to within about 0.018 from the k-points and how they are summed.", "In meV per magnetic atom, the energy along a less that along c is made of −0.050 from spin–orbit coupling in second variation with smearing, −0.013 from removing the smearing and −0.001 from the dipolar fields between the atoms (without a sample's shape). Half the change in each element's spin–orbit energy is Hf −0.001, Co −0.050, Ga −0.001. That splits what two elements cause together equally between them, and would add up to the first part if second order were exact.", "Orbital moments are means over a site's atoms, projected on orthogonalised (Löwdin) atomic orbitals, in second variation, and positive where parallel to the atom's spin.", "The anisotropy field 2|K|/M would be 6.4 T, but no field, magnetic hardness or energy product is given as a value where μ₀M is under 0.2 T.", "The dipolar part is summed over the spin density of the run without spin–orbit coupling. It leaves out each atom's field on itself, taking an atom to be all the points that lie nearest to it.", "In its projected form, r²SCAN sees the spin density only along the direction that is being tested, so a tilt of the spins away from that direction has no exchange field.", "The finest k-mesh has 4,096 points. The directions' energies are summed on it by tetrahedra, which have no smearing but converge more slowly with the k-mesh. The density, the spin and orbital moments and the elements' shares have a Gaussian smearing of 0.1 eV. The PAW data and the cutoff, of 561 eV, are the defaults of the DFT code.", "The remaining notes are on the crystal's structure and ground state.", "DFT often gives a metal weak moments that the real one lacks, so this one's may not be real."]}, "run_times": {"this_property": ["r²SCAN single point (8 atoms, 512 k-points, spin-polarised): 41 s on 4 vCPUs (Intel Xeon).", "NumPy and SciPy, dipolar sum over the spin density: 6 s on 4 vCPUs (Intel Xeon).", "r²SCAN single point with force-theorem magnetic anisotropy, continued from the converged state, 2 runs (8 atoms, 512 k-points, spin-polarised): 2.0 min and 6.1 min (4,096-point k-mesh for the non-self-consistent bands) on 4 vCPUs (Intel Xeon).", "Together these used 36 vCPU-minutes."]}}